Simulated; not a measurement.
{"formula": "Cs6CaCl8", "space_group": "R-3", "property": "band gap", "method": {"name": "HSE06, without phonons or spin–orbit coupling, but for the values that name the coupling", "program": "dft"}, "notes": ["Coordinates of k are in the reciprocal axes of the conventional cell."], "structure": {"cell": {"a": 9.832, "c": 19.761}, "sites": [["Cs", "18f", 0.0192, 0.4121, 0.9156], ["Ca", "3a", 0, 0, 0], ["Cl", "6c", 0, 0, 0.3461], ["Cl", "18f", 0.0084, 0.2363, 0.078]], "relaxed_in": "r²SCAN+rVV10", "starting_structure": "a calculated one from the Alexandria database"}, "values": {"band_gap_eV": 6.15, "gap_type": "indirect", "valence_top_at": "zone-boundary point k = (0, 0, 1.5)", "conduction_bottom_at": "Γ", "least_direct_gap_eV": 6.21, "least_direct_gap_at": "Γ", "band_gap_with_spin_orbit_eV": 6.09}, "ground_state": {"method": "r²SCAN+rVV10", "program": "dft", "energy_above_hull_meV_per_atom": 38, "band_gap_eV": 5.34, "magnetic_order": "none"}, "notes_on_the_results": {"notes": ["The gap with spin–orbit coupling is HSE06's, less the 0.06 eV that the coupling takes from the gap in r²SCAN on this structure."], "on_the_method": {"known_error": "In our tests on 19 halides to which it gave over 6 eV, HSE06 was 2 eV narrower than the measured gap on average."}}, "run_times": {"this_property": ["HSE06 single point with band energies (15 atoms, 16 k-points, bands at 2 k-points): 22 s on 16 vCPUs (AMD EPYC).", "r²SCAN single point, 2 runs (15 atoms): 6 s (3×3×3 k-mesh) and 13 s (80 k-points) on 4 vCPUs (AMD EPYC).", "r²SCAN single point with band energies (15 atoms, 3×3×3 k-mesh, bands at 43 k-points): 13 s on 16 vCPUs (AMD EPYC).", "r²SCAN single point with band energies (15 atoms, 3×3×3 k-mesh, bands at 13 k-points): 16 s on 4 vCPUs (Intel Xeon).", "r²SCAN+SOC single point with band energies (15 atoms, 3×3×3 k-mesh, with a search for the band edges over many further k-points): 10 s on 16 vCPUs (AMD EPYC).", "Together these used 14 vCPU-minutes.", "Of these, the runs added for a study of the band edges with spin–orbit coupling (methods run: r²SCAN, r²SCAN+SOC) used 8.5 vCPU-minutes.", "A calculation may also rest on runs that weren't added for it."]}}